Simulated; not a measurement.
{"formula": "Rb3NpO4", "space_group": "P2/c", "property": "Bader charges", "method": {"name": "r²SCAN+U (U = 1 eV on Np), with Bader's analysis of the density", "program": "our DFT code", "known_error": "In our tests on over 100 crystals, our DFT code's and VASP's mean charges of an element differed by 0.01 e in the median, and by about 0.3 e at most, in perchlorates, where our DFT code's match a calculation with all the electrons."}, "notes": ["A Bader charge is not an oxidation state: in a salt it's usually smaller, and in an alloy it also counts how the atoms share the space.", "Our own script averages the atoms' charges, and gives any maximum of the density on a bond between two like atoms of a non-metal or metalloid to those atoms.", "The values leave out spin–orbit coupling.", "The remaining notes are on the crystal's structure and ground state.", "The ground state's moments on neptunium are the spins alone, without the orbital moments that spin–orbit coupling brings. The real moments on neptunium, and their order, may be quite different, or they may vanish.", "r²SCAN+U can choose the wrong magnetic order, or give one to a crystal that really has none."], "caution": "The crystal's structure or ground state is in some doubt; see the notes after the results.", "structure": {"cell": {"a": 6.871, "b": 7.746, "c": 6.376, "beta": 108.98}, "sites": [["Rb", "2e", 0, 0.1169, 0.25], ["Rb", "2e", 0, 0.6383, 0.25], ["Rb", "2f", 0.5, 0.3881, 0.25], ["Np", "2f", 0.5, 0.8924, 0.25], ["O", "4g", 0.3016, 0.2939, 0.5741], ["O", "4g", 0.3265, 0.084, 0.0172]], "relaxed_in": "r²SCAN+U (U = 1 eV on Np)", "starting_structure": "a calculated one from the Alexandria database"}, "values": {"mean_charges_e": {"Rb": 0.83, "Np": 2.6, "O": -1.27}, "mean_basin_volumes_Å3": {"Rb": 25.9, "Np": 16.0, "O": 16.7}}, "ground_state": {"method": "r²SCAN+U", "program": "our DFT code", "energy_above_hull_meV_per_atom": 0, "magnetic_order": "ferromagnetic", "kind_of_order_is_decided_in_this_method": false}, "notes_on_the_results": {"notes": ["The remaining notes are on the crystal's structure and ground state.", "The magnetic order is undecided, since the lowest states are too close to rank with confidence."]}, "run_times": {"this_property": ["Our DFT code, r²SCAN+U single point with Bader charges (16 atoms, 144 k-points, spin-polarised): 1.7 min on 16 vCPUs (Intel Xeon)."]}}